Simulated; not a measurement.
{"formula": "Na3NiRh3S8", "space_group": "R-3m", "property": "relaxed structure and formation energy", "method": {"name": "r²SCAN", "program": "dft", "known_error": "On compounds other than oxides and halides in our tests, it missed measured formation enthalpies by 0.06 eV per atom and volumes by 1.6% on average. Its competing phases and elements may have used any of our builds. Put on one zero, their energies agreed within 0.13 meV per atom in nine of ten, but about one magnetic run in fifty ended in another state."}, "notes": ["A learned potential took the relaxation's first steps, and DFT finished it. No distortion of lower symmetry was looked for, except any that an order of spins or orbitals brings, so the crystal may be unstable against one.", "The hull is built from a list of measured and predicted phases of these elements, in the same method. Most of those were relaxed by a learned potential and then loosely by DFT, which in a few left the potential's cell as it was.", "In our tests the cohesive energies of 22 transition metals missed by 0.4 eV per atom on average, and a compound carries its elements' errors in proportion.", "A label such as S1 counts that element's sites, in the structure's order.", "Our list of phases has no other structure of this formula, so none was compared."], "caution": "Some of these results are doubtful; see the notes after them.", "values": {"formation_energy_eV_per_atom": -0.817, "energy_above_hull_meV_per_atom": 22, "cohesive_energy_eV_per_atom": 4.01, "band_gap_eV": 0.56, "gap_is_direct": true, "least_direct_gap_eV": 0.56, "density_g_per_cm3": 4.15, "volume_Å3_per_atom": 18.5, "magnetic_order": "none", "dimensions_of_bonding": 3, "is_polar": false, "nearest_neighbours_Å": {"Ni–S": 2.3, "Rh–S": 2.38, "Na–S": 2.84}, "neighbours": {"Na": "6 S (2 at 2.84 and 4 at 2.86 Å) [NaS₆ octahedron, angles 74 to 106°]", "Ni": "6 S at 2.30 Å [NiS₆ octahedron, angles 84 to 96°]", "Rh": "6 S at 2.38 Å [RhS₆ octahedron, angles 80 to 100°]", "S1": "3 Rh at 2.38 Å and 3 Na at 2.84 Å", "S2": "1 Ni at 2.30 Å, 2 Rh at 2.38 Å and 2 Na at 2.86 Å"}, "shortest_distances_of_other_pairs_Å": {"Na–Na": 3.53, "Ni–Rh": 3.53, "Rh–Rh": 3.53, "Na–Ni": 3.8, "Na–Rh": 3.8}, "lowest_mixture_of_other_formulas": [{"formula": "NaRhS2", "space_group": "P-3m1", "share_of_atoms": 0.8, "formation_energy_eV_per_atom": -0.941, "structure_is_from": "Alexandria"}, {"formula": "NiS2", "space_group": "Pa-3", "share_of_atoms": 0.2, "formation_energy_eV_per_atom": -0.429, "structure_is_from": "the Materials Project"}], "energy_above_that_mixture_meV_per_atom": 22}, "structure": {"cell": {"a": 7.063, "c": 19.267}, "sites": [["Na", "9d", 0.5, 0, 0.5], ["Ni", "3a", 0, 0, 0], ["Rh", "9e", 0.5, 0, 0], ["S", "6c", 0, 0, 0.2694], ["S", "18h", 0.1614, 0.8386, 0.0613]], "relaxed_in": "r²SCAN", "before_relaxation": {"source": "a calculated one from the Alexandria database", "space_group": "R-3m", "cell": {"a": 7.141, "c": 19.369}, "sites": [["Na", "9d", 0.5, 0, 0.5], ["Ni", "3a", 0, 0, 0], ["Rh", "9e", 0.5, 0, 0], ["S", "6c", 0, 0, 0.2704], ["S", "18h", 0.1612, 0.8388, 0.0602]]}}, "notes_on_the_results": {"notes": ["With a gap as narrow as this crystal's, r²SCAN can put the wrong valley lowest, as it does in Ge.", "Through its 6 S, Na shares edges with 4 Na, 2 Ni and 4 Rh, and corners with 6 Rh. Through its 6 S, Ni shares edges with 6 Na and 6 Rh. Through its 6 S, Rh shares edges with 4 Na, 2 Ni and 4 Rh, and corners with 6 Na.", "The formation energy is relative to bcc Na, ferromagnetic fcc Ni, fcc Rh and orthorhombic S₈.", "No lower state came from starting with parallel spins.", "The band gap is direct, at the zone-boundary point k = (0, 0.5, 1). Here k is in the reciprocal axes of the conventional cell.", "At its size, the gap in r²SCAN is typically 20 to 40% too narrow, by our tests, and can be under half the real one."]}, "run_times": {"relaxation_and_ground_state": ["The learned potential PET-OMat, first guess at the structure, which DFT may not use (15 atoms): 9 s on 4 vCPUs (AMD EPYC).", "r²SCAN single point, 5 runs (15 atoms): from 8 s (50 k-points, light settings) to 22 s (50 k-points, spin-polarised) on 4 vCPUs (Intel Xeon), summing to 81 s.", "r²SCAN relaxation (15 atoms, 4×4×4 k-mesh, 5 steps): 16 s on 4 vCPUs (Intel Xeon).", "r²SCAN single point with band energies (15 atoms, 108 k-points, bands at 61 k-points): 10 s on 16 vCPUs (Intel Xeon).", "r²SCAN single point with band energies (15 atoms, 108 k-points, bands at 6 k-points): 13 s on 4 vCPUs (Intel Xeon).", "Together these used 11 vCPU-minutes."]}}